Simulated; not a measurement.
{"formula": "NbSe3", "space_group": "P2_1/m", "property": "formation and cohesive energy", "units": {"formation energy": "eV per atom", "cohesive energy": "eV per atom"}, "notes": ["The measured volume is a single paper's, mostly at room temperature, and other papers' can differ from it by 1 or 2%.", "These energies are for 0 K, without zero-point motion, and without spin–orbit coupling unless their method names it.", "The starting structure is a measured one from the Crystallography Open Database, with 24 atoms in the primitive cell.", "Each ground state has the lowest of a few collinear magnetic orders, which needn't be the real crystal's.", "A method without structure_from relaxed the crystal itself. Its time sums all of its runs on this crystal, with any search of magnetic orders. A method with structure_from starts from that ground state, whose runs its time leaves out, and so does one with relaxed_again_from, which then relaxes the crystal by its own method. Runs on elements and free atoms, which many crystals share, are mostly left out too. Machines differ, so like runs' times can differ severalfold. K-points are counted before symmetry."], "caution": "Some of these results are doubtful; see the notes after them.", "calculated": {"the local density approximation": [{"method": "LDA", "program": "our DFT code", "notes": ["Its PAW files were made for PBE, and in tests two programs' LDA formation energies typically differed by 0.01 eV per atom, and by 0.02 in oxides."], "values": {"formation energy": -0.735}, "volume_above_measured_percent": -4.4, "magnetic_order": "none", "vCPU_hours": 1.2, "longest_run": "Our DFT code, LDA relaxation (24 atoms, 72 k-points, 10 steps): 80 s on 16 vCPUs (AMD EPYC)"}], "GGAs": [{"method": "AM05", "program": "VASP 6.6.1", "values": {"formation energy": -0.714}, "volume_above_measured_percent": 5.8, "magnetic_order": "none"}, {"method": "BLYP", "program": "our DFT code", "caution": "Some of these results are doubtful; see the notes after them.", "values": {"formation energy": -0.62}, "volume_above_measured_percent": 104.3, "magnetic_order": "none", "vCPU_hours": 5.5, "longest_run": "Our DFT code, BLYP relaxation (24 atoms, 54 k-points, 18 steps): 5.2 min on 16 vCPUs (AMD EPYC)"}, {"method": "PBE", "program": "our DFT code", "values": {"formation energy": -0.684}, "volume_above_measured_percent": 11.0, "magnetic_order": "none", "vCPU_hours": 1.8, "longest_run": "Our DFT code, PBE relaxation (24 atoms, 168 k-points, 6 steps): 2.4 min on 16 vCPUs (Intel Xeon)"}, {"method": "PBEsol", "program": "our DFT code", "values": {"formation energy": -0.726}, "volume_above_measured_percent": -0.8, "magnetic_order": "none", "vCPU_hours": 3.0, "longest_run": "Our DFT code, PBEsol relaxation (24 atoms, 72 k-points, 10 steps): 3.8 min on 16 vCPUs (Intel Xeon)"}, {"method": "revPBE", "program": "our DFT code", "caution": "Some of these results are doubtful; see the notes after them.", "values": {"formation energy": -0.621}, "volume_above_measured_percent": 37.7, "magnetic_order": "none", "vCPU_hours": 2.4, "longest_run": "Our DFT code, revPBE relaxation (24 atoms, 64 k-points, 14 steps): 2.4 min on 16 vCPUs (AMD EPYC)"}, {"method": "RPBE", "program": "our DFT code", "caution": "Some of these results are doubtful; see the notes after them.", "values": {"formation energy": -0.6}, "volume_above_measured_percent": 30.8, "magnetic_order": "none", "vCPU_hours": 2.8, "longest_run": "Our DFT code, RPBE relaxation (24 atoms, 144 k-points, 11 steps): 6.1 min on 16 vCPUs (Intel Xeon)"}], "GGAs with dispersion forces": [{"method": "BEEF-vdW", "program": "VASP 6.6.1", "values": {"formation energy": -0.64}, "volume_above_measured_percent": 9.2, "magnetic_order": "none"}, {"method": "optB86b-vdW", "program": "VASP 6.6.1", "values": {"formation energy": -0.709}, "volume_above_measured_percent": 1.2, "magnetic_order": "none"}, {"method": "optB88-vdW", "program": "VASP 6.6.1", "values": {"formation energy": -0.701}, "volume_above_measured_percent": 3.9, "magnetic_order": "none"}, {"method": "PBE+D3", "program": "our DFT code", "values": {"formation energy": -0.7}, "volume_above_measured_percent": -2.4, "magnetic_order": "none", "vCPU_hours": 1.8, "longest_run": "Our DFT code, PBE+D3 relaxation (24 atoms, 192 k-points, 6 steps): 2.1 min on 16 vCPUs (Intel Xeon)"}, {"method": "rev-vdW-DF2", "program": "VASP 6.6.1", "values": {"formation energy": -0.706}, "volume_above_measured_percent": 1.2, "magnetic_order": "none"}, {"method": "revPBE+D3", "program": "our DFT code", "values": {"formation energy": -0.704}, "volume_above_measured_percent": -5.9, "magnetic_order": "none", "vCPU_hours": 1.6, "longest_run": "Our DFT code, revPBE+D3 single point with band energies (24 atoms, 96 k-points, bands at 172 k-points): 90 s on 16 vCPUs (AMD EPYC)"}, {"method": "rVV10", "program": "VASP 6.6.1", "values": {"formation energy": -0.627}, "volume_above_measured_percent": 6.3, "magnetic_order": "none"}, {"method": "vdW-DF-cx", "program": "VASP 6.6.1", "values": {"formation energy": -0.72}, "volume_above_measured_percent": -1.0, "magnetic_order": "none"}, {"method": "vdW-DF2", "program": "VASP 6.6.1", "values": {"formation energy": -0.604}, "volume_above_measured_percent": 16.2, "magnetic_order": "none"}, {"method": "vdW-DF3-opt2", "program": "VASP 6.6.1", "values": {"formation energy": -0.71}, "volume_above_measured_percent": 0.4, "magnetic_order": "none"}], "meta-GGAs": [{"method": "LAK", "program": "VASP 6.6.1", "values": {"formation energy": -0.702}, "volume_above_measured_percent": 10.9, "magnetic_order": "none"}, {"method": "MS2", "program": "VASP 6.6.1", "values": {"formation energy": -0.733}, "volume_above_measured_percent": 4.1, "magnetic_order": "none"}, {"method": "OFR2", "program": "VASP 6.6.1", "notes": ["In our tests this functional took one or more elements, which it isn't run on, to energies that seem too low by over 0.1 eV per atom. A compound could do the same."], "values": {"formation energy": -0.767}, "volume_above_measured_percent": 1.4, "magnetic_order": "none"}, {"method": "revTPSS", "program": "VASP 6.6.1", "notes": ["In our tests this functional took one or more elements, which it isn't run on, to energies that seem too low by over 0.1 eV per atom. A compound could do the same."], "values": {"formation energy": -0.741}, "volume_above_measured_percent": 2.6, "magnetic_order": "none"}, {"method": "r²SCAN", "program": "our DFT code", "values": {"formation energy": -0.784, "cohesive energy": 4.29}, "volume_above_measured_percent": 5.8, "magnetic_order": "none", "vCPU_hours": 3.8, "longest_run": "Our DFT code, r²SCAN single point (48 atoms, 30 k-points, spin-polarised, light settings): 3.5 min on 16 vCPUs (Intel Xeon)"}, {"method": "r²SCAN", "program": "VASP 6.6.1", "values": {"formation energy": -0.786, "cohesive energy": 4.29}, "volume_above_measured_percent": 5.7, "magnetic_order": "none"}, {"method": "r²SCAN+D3", "program": "our DFT code", "values": {"formation energy": -0.795}, "volume_above_measured_percent": 1.0, "magnetic_order": "none", "vCPU_hours": 1.9, "longest_run": "Our DFT code, r²SCAN+D3 relaxation (24 atoms, 72 k-points, 9 steps): 2.1 min on 16 vCPUs (AMD EPYC)"}, {"method": "r²SCAN+D4", "program": "our DFT code", "values": {"formation energy": -0.8}, "volume_above_measured_percent": 2.7, "magnetic_order": "none", "vCPU_hours": 2.8, "longest_run": "Our DFT code, r²SCAN+D4 single point with band energies (24 atoms, 84 k-points, bands at 168 k-points): 92 s on 16 vCPUs (AMD EPYC)"}, {"method": "r²SCAN+rVV10", "program": "our DFT code", "values": {"formation energy": -0.801, "cohesive energy": 4.52}, "volume_above_measured_percent": 1.7, "magnetic_order": "none", "vCPU_hours": 2.4, "longest_run": "Our DFT code, r²SCAN+rVV10 relaxation (24 atoms, 168 k-points, 7 steps): 5.0 min on 16 vCPUs (Intel Xeon)"}, {"method": "SCAN", "program": "VASP 6.6.1", "values": {"formation energy": -0.753}, "volume_above_measured_percent": 4.1, "magnetic_order": "none"}], "hybrid functionals": []}, "notes_on_the_results": {"notes_on_several_methods": [{"methods": ["BLYP", "revPBE", "RPBE", "B3LYP"], "note": "Its relaxation moved far from the starting structure, so its bonding may differ from the real crystal's."}, {"methods": ["BLYP", "revPBE", "RPBE", "B3LYP"], "note": "Its layers, chains or molecules are all but unbound in this functional, so its volume probably depends on where the relaxation stopped."}]}}